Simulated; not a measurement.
{"formula": "Zr2FePdBi2", "space_group": "I-42d", "property": "Seebeck coefficient against doping and temperature", "of": {"carriers": "electrons"}, "method": {"name": "Boltzmann equation at a constant relaxation time, on HSE06's bands with spin–orbit coupling", "program": "The DFT code and BoltzTraP2 26.3.1", "known_error": "In our tests on 16 doped crystals with gaps under 1 eV in r²SCAN, it missed 66 measured coefficients by 20 μV/K in the median, and nine in ten by under 70. Our tests had bands that were fitted to HSE06's levels at fewer k-points."}, "notes": ["In an intermetallic compound of a transition metal, HSE06 can make the gap far too wide.", "Each mass is that of one parabolic band with as many electrons and the same conductivity or Seebeck coefficient. Those are of the electrons alone, and count the undoped crystal's own among them.", "The values without an axis are for grains of all orientations side by side.", "While one sign of carrier conducts, the coefficient depends on how the relaxation time changes with energy, and not on its length. The second set of values has scattering in proportion to the density of states, which in doped crystals missed measurements by more, nearly always falling short, and sometimes had the wrong sign.", "Doping only moves the Fermi level in the static crystal's bands, which is crude at 10²¹ per cm³. Phonon drag and polarons are left out, and whether the crystal can be so doped or so heated isn't calculated."], "caution": "Some of these results are doubtful; see the notes after them.", "structure": {"cell": {"a": 6.357, "c": 12.594}, "sites": [["Zr", "8d", 0.2371, 0.25, 0.125], ["Fe", "4a", 0, 0, 0], ["Pd", "4b", 0, 0, 0.5], ["Bi", "8d", 0.7626, 0.25, 0.125]], "relaxed_in": "r²SCAN", "starting_structure": "a calculated one from the Open Quantum Materials Database"}, "values": {"net_doping_per_cm3": [1e+18, 1e+19, 1e+20, 1e+21], "seebeck_coefficient_microvolt_per_K": {"300 K": [-523, -327, -150, -54], "600 K": [-629, -432, -243, -106], "900 K": [-430, -496, -309, -148]}, "seebeck_coefficient_with_scattering_by_density_of_states_microvolt_per_K": {"300 K": [-466, -271, -99, -19], "600 K": [-560, -362, -174, -48], "900 K": [-528, -420, -229, -77]}, "seebeck_coefficient_by_axis_microvolt_per_K": {"a": {"300 K": [-527, -331, -153, -55], "600 K": [-632, -435, -245, -105], "900 K": [-401, -497, -310, -147]}, "c": {"300 K": [-510, -314, -139, -54], "600 K": [-620, -423, -236, -110], "900 K": [-545, -495, -306, -150]}}, "conductivity_over_relaxation_time_1e18_per_ohm_m_s": {"300 K": [0.031, 0.31, 2.9, 21], "600 K": [0.026, 0.26, 2.5, 21], "900 K": [0.04, 0.24, 2.3, 21]}, "conductivity_over_relaxation_time_by_axis_1e18_per_ohm_m_s": {"a": {"300 K": [0.035, 0.35, 3.3, 26], "600 K": [0.031, 0.31, 3.0, 25], "900 K": [0.048, 0.28, 2.7, 24]}, "c": {"300 K": [0.023, 0.23, 2.0, 13], "600 K": [0.018, 0.18, 1.7, 13], "900 K": [0.024, 0.16, 1.5, 13]}}, "undoped_seebeck_coefficient_microvolt_per_K": {"600 K": -204, "900 K": -134}, "undoped_seebeck_coefficient_with_scattering_by_density_of_states_microvolt_per_K": {"600 K": -678, "900 K": -457}, "undoped_seebeck_coefficient_by_axis_microvolt_per_K": {"a": {"600 K": -126, "900 K": -83}, "c": {"600 K": -570, "900 K": -377}}, "undoped_conductivity_over_relaxation_time_1e18_per_ohm_m_s": {"600 K": 0.00063, "900 K": 0.03}, "undoped_conductivity_over_relaxation_time_by_axis_1e18_per_ohm_m_s": {"a": {"600 K": 0.00077, "900 K": 0.037}, "c": {"600 K": 0.00033, "900 K": 0.015}}, "undoped_carriers_of_each_sign_per_cm3": {"600 K": 1.5e+16, "900 K": 7.8e+17}, "fermi_level_above_the_conduction_band_bottom_eV": {"300 K": [-0.09, -0.03, 0.05, 0.22], "600 K": [-0.25, -0.13, 0.0, 0.21], "900 K": [-0.4, -0.25, -0.06, 0.18]}, "conductivity_mass_in_electron_masses": {"300 K": [0.91, 0.92, 0.99, 1.3], "600 K": [1.1, 1.1, 1.1, 1.3], "900 K": [1.2, 1.2, 1.2, 1.4]}, "seebeck_mass_in_electron_masses": {"300 K": [1.3, 1.3, 1.3, 1.8], "600 K": [1.4, 1.4, 1.5, 1.9], "900 K": [1.7, 1.7, 1.7, 2.0]}, "highest_power_factor_over_relaxation_time_1e10_W_per_m_K2_s": {"300 K": 6.5, "600 K": 24, "900 K": 45}, "doping_at_that_power_factor_per_cm3": {"300 K": 1e+20, "600 K": 1e+21, "900 K": 1e+21}, "seebeck_coefficient_at_that_power_factor_microvolt_per_K": {"300 K": -131, "600 K": -106, "900 K": -148}, "gap_of_these_bands_eV": 1.0}, "ground_state": {"method": "r²SCAN", "program": "dft", "energy_above_hull_meV_per_atom": null, "magnetic_order": "none"}, "notes_on_the_results": {"notes": ["HSE06's levels were calculated at every k-point. A rough fit to them, from r²SCAN's bands, served only to choose the first of those k-points.", "The bands have a gap of 1.00 eV, against a gap of 0.77 eV in r²SCAN with spin–orbit coupling.", "Within 0.3 eV of their bottom, the conduction bands have minima at a point near k = (0, 0, 0.78) (2 valleys). Here k is in the reciprocal axes of the conventional cell. Valleys with a barrier of under 15 meV between them count as one. Where two bands cross, the interpolation can make the crossing look like a valley.", "The sums count the calculated bands' states within 1.2 eV of the band edges, with BoltzTraP2's limit on the Fermi function's argument (fd._FD_XMAX) set to 60. For the second set, our script finds the mean squared velocity at each energy in bins of 0.005 meV, on up to eight randomly shifted k-meshes.", "BoltzTraP2 interpolated the bands from 152 k-points that symmetry leaves distinct, and misses further points near the edges by about 2 meV. As a check, the sums were repeated with those further points in the interpolation, with other random shifts. That changes the given tables of Seebeck coefficients and conductivities by 2% or less, with a coefficient's size taken as at least 86 μV/K and at most 500.", "The undoped crystal's own electrons and holes change the coefficient by 10 μV/K or more up to 10¹⁸ per cm³ at 900 K, and the second set's often at heavier doping and lower temperature too. Those values hang on the gap, and on giving electrons and holes the same relaxation time.", "The undoped values hang on the gap, and the coefficient above all on the assumption that electrons and holes have the same relaxation time. At 600 K they hold only for a perfect crystal, since a real one's defects can outnumber so few carriers. At 300 K so few carriers cross the gap that they aren't given.", "The highest power factor is sought among the dopings of 10¹⁷ to 10²¹ per cm³ that give the coefficient the carriers' own sign, and leave the Fermi level within 0.5 eV of the gap. At 600 and 900 K it is still rising at one of those limits.", "The remaining notes are on the crystal's structure and ground state.", "Spin–orbit coupling narrows the gap in r²SCAN little, if at all. In our tests on such compounds of Pb, Bi or Po, that gap was typically 20 to 30% narrower than HSE06's, which may itself be too wide."]}, "run_times": {"this_property": ["r²SCAN+SOC single point with band energies, 7 runs (12 atoms, 75 k-points): from 18 s (bands at 5 k-points) to 46 s (bands at 56 k-points) on 16 vCPUs, summing to 3.6 min.", "Gaussian-process model of a hybrid's correction to the bands, 4 runs: 2 to 4 s each on 4 vCPUs (Intel Xeon), summing to 10 s.", "HSE06+SOC single point with band energies, 4 runs (12 atoms, 16 k-points, light settings): from 3.1 min (bands at 9 k-points) to 4.0 min (bands at 12 k-points) on 16 vCPUs (AMD EPYC), summing to 14 min.", "HSE06+SOC single point with band energies, 4 runs (12 atoms, 16 k-points, light settings): from 5.8 min (bands at 5 k-points) to 59 min (bands at 61 k-points) on 16 vCPUs (Intel Xeon), summing to 2.6 h.", "BoltzTraP2, band interpolation and Boltzmann transport, 2 runs (12 atoms, 30 bands): 78 s (152 irreducible k-points) and 82 s (188 irreducible k-points) on 4 vCPUs (Intel Xeon).", "BoltzTraP2, band interpolation and search for valleys (12 atoms, 30 bands, 152 irreducible k-points): 6 s on 4 vCPUs (Intel Xeon).", "Together these used 47 vCPU-hours."]}}